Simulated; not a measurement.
{"formula": "Mg2Ni5GaB2", "space_group": "P4/mbm", "property": "Bader charges", "method": {"name": "r²SCAN, with Bader's analysis of the density", "program": "our DFT code", "known_error": "In our tests on over 100 crystals, our DFT code's and VASP's mean charges of an element differed by 0.01 e in the median, and by about 0.3 e at most, in perchlorates, where our DFT code's match a calculation with all the electrons."}, "notes": ["Sites are numbered by element in the order of the structure's list, and are given only where an element's atoms differ by 0.05 e or more.", "A Bader charge is not an oxidation state: in a salt it's usually smaller, and in an alloy it also counts how the atoms share the space.", "Our own script averages the atoms' charges, and gives any maximum of the density on a bond between two like atoms of a non-metal or metalloid to those atoms.", "Electrons between the atoms, as in an electride, count as an atom's unless the density has a maximum there."], "values": {"mean_charges_e": {"Mg": 1.62, "Ni": -0.48, "Ga": 0.06, "B": -0.46}, "charges_of_unlike_sites_e": {"Ni1": -0.41, "Ni2": -0.5}, "mean_basin_volumes_Å3": {"Mg": 5.1, "Ni": 13.6, "Ga": 13.7, "B": 8.7}}, "structure": {"cell": {"a": 8.658, "c": 2.91}, "sites": [["Mg", "4g", 0.1766, 0.6766, 0], ["Ni", "2c", 0, 0.5, 0.5], ["Ni", "8j", 0.0692, 0.2227, 0.5], ["Ga", "2a", 0, 0, 0], ["B", "4g", 0.3793, 0.8793, 0]], "relaxed_in": "r²SCAN", "starting_structure": "a calculated one from the Alexandria database"}, "ground_state": {"method": "r²SCAN", "program": "our DFT code", "energy_above_hull_meV_per_atom": 7, "magnetic_order": "none"}, "run_times": {"this_property": ["Our DFT code, r²SCAN single point with Bader charges (20 atoms, 384 k-points): 74 s on 4 vCPUs (AMD EPYC)."]}}